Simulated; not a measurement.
{"formula": "Na3PtF7", "space_group": "Cm", "property": "band gap", "method": {"name": "HSE06, without phonons or spin–orbit coupling, but for the values that name the coupling", "program": "dft", "known_error": "We have no test on such crystals, and in our tests on nine compounds of Pd, Pt or Ir without moments, none an oxide, fluoride or chloride, HSE06 missed the measured gap by 0.3 eV on average, either way."}, "notes": ["If this gap lies between the filled and the empty d levels of Pt, excitations within that shell can absorb light far below it.", "The change that spin–orbit coupling makes to the gap is from HSE06 made self-consistent with it.", "Coordinates of k are in the reciprocal axes of the conventional cell."], "values": {"band_gap_eV": 4.34, "gap_type": "indirect", "valence_top_at": "zone-boundary point k = (0, 0, 0.5)", "conduction_bottom_at": "zone-boundary point k = (1, 0, −0.5)", "least_direct_gap_eV": 4.42, "least_direct_gap_at": "zone-boundary point k = (1, 0, −0.5)", "band_gap_with_spin_orbit_eV": 4.41, "least_direct_gap_with_spin_orbit_eV": 4.48}, "structure": {"cell": {"a": 7.714, "b": 7.561, "c": 5.893, "beta": 119.61}, "sites": [["Na", "2a", 0, 0, 0], ["Na", "4b", 0.0058, 0.2653, 0.5451], ["Pt", "2a", 0.5019, 0, 0.0439], ["F", "2a", 0.3503, 0, 0.229], ["F", "2a", 0.6584, 0, 0.8658], ["F", "2a", 0.9984, 0, 0.6384], ["F", "4b", 0.1462, 0.3024, 0.2741], ["F", "4b", 0.3574, 0.1934, 0.8089]], "relaxed_in": "r²SCAN", "starting_structure": "a calculated one from the Alexandria database"}, "ground_state": {"method": "r²SCAN", "program": "dft", "energy_above_hull_meV_per_atom": 59, "band_gap_eV": 2.76, "band_gap_with_spin_orbit_eV": 2.79, "magnetic_order": "none"}, "run_times": {"this_property": ["HSE06 single point with band energies, 2 runs (11 atoms): 13 s (3×3×3 k-mesh, bands at 2 k-points) and 34 s (60 k-points, bands at 4 k-points) on 16 vCPUs (Intel Xeon).", "HSE06+SOC single point with band energies (11 atoms, 3×3×3 k-mesh, bands at 2 k-points): 1.8 min on 16 vCPUs (Intel Xeon).", "Together these used 41 vCPU-minutes."]}}